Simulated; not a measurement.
{"formula": "GaTa(PO4)2(SO4)", "space_group": "Cc", "property": "large polarons", "method": {"name": "r²SCAN, by Fröhlich's model and Feynman's solution of it, from the band masses, the Born charges and the vibrations at Γ", "program": "dft", "known_error": "In our tests on six simple semiconductors and halides, the electrons' coupling lay within 20% of the value that follows from measurements in five (listed by Devreese, arXiv:cond-mat/0004497) and was half of it in CuCl (whose measured phonon we took from memory), and holes, edges of d or f bands and compounds of Pb, Bi or Po weren't tested."}, "notes": ["Spin–orbit coupling is left out. Where an edge is made of the levels of Ta, other than s levels, it can change that carrier's mass severalfold, and the other values change with the mass.", "Masses are in electron masses, at the polar phonons' energy from each band edge, and α is the Fröhlich coupling. The model leaves out short-range forces, which can trap a carrier whatever its α.", "Here k is in the reciprocal vectors of the cell that is given.", "The remaining notes are on the crystal's structure and ground state.", "In a wide-gap oxide of Ti, V, Nb, Ta, Mo or W, the gap in r²SCAN is typically 0 to 15% below the measured edge of absorption, by our tests."], "caution": "Some of these results are doubtful; see the notes after them.", "values": {"electron_frohlich_coupling": null, "electron_polaron_binding_meV": null, "electron_polaron_mass_m_e": null, "hole_frohlich_coupling": null, "hole_polaron_binding_meV": null, "hole_polaron_mass_m_e": null, "mean_longitudinal_polar_phonon_meV": null}, "structure": {"cell": {"a": 14.775, "b": 8.542, "c": 8.824, "beta": 124.33}, "sites": [["Ga", "4a", -0.0072, 0.2483, -0.0009], ["Ta", "4a", 0.215, 0.2583, 0.6424], ["P", "4a", 0.0943, 0.4707, 0.8118], ["P", "4a", 0.4628, 0.408, 0.8044], ["S", "4a", 0.2521, 0.1069, 0.3246], ["O", "4a", 0.0398, 0.3662, 0.8717], ["O", "4a", 0.0169, 0.4281, 0.1505], ["O", "4a", 0.0699, 0.1697, 0.4669], ["O", "4a", 0.1487, 0.1712, 0.1773], ["O", "4a", 0.1832, 0.4263, 0.4755], ["O", "4a", 0.1653, 0.369, 0.7677], ["O", "4a", 0.2683, 0.1278, 0.5055], ["O", "4a", 0.2526, 0.0671, 0.8027], ["O", "4a", 0.3408, 0.1749, 0.3207], ["O", "4a", 0.3662, 0.3262, 0.8005], ["O", "4a", 0.4633, 0.4199, 0.3367], ["O", "4a", 0.448, 0.3764, 0.6239]], "relaxed_in": "r²SCAN", "starting_structure": "a calculated one from the Materials Project"}, "ground_state": {"method": "r²SCAN", "program": "dft", "energy_above_hull_meV_per_atom": 10, "magnetic_order": "none"}, "notes_on_the_results": {"notes": ["A vibration at Γ is imaginary, at 34i cm⁻¹, so the crystal would distort. That vibration's kinetic energy is 97% O.", "ε∞ is 2.89. What follows is for the undistorted crystal, and leaves out any vibration that stays imaginary with the long wave's own field. By the others, 1/ε∞ − 1/ε₀, as a mean over directions, is 0.230. The longitudinal polar modes that screen most lie between 35 and 161 meV. One mean stands for them only roughly. Of all this, only ε∞ counts as a value.", "Electrons, at the zone-boundary point k = (1, 0, 0): the conductivity mass is 3.3, and α uses ⟨√m⟩² = 4.0. Summed over the polar modes, α is 6.39, and with a mean phonon of 77 meV the length √(ħ/2mω) is 3.5 Å. The polaron is bound by 560 meV, and its mass is 84. With the band's anisotropy, the coupling is taken to add to the polaron's mass as α = 7.71 would in a round band. By direction and band, the masses run from about 1.9 to 17 or more, so one mass stands for them only roughly. The polaron's binding and mass are unsure, since so strongly coupled a carrier may well trap itself and hop, which a large polaron's model doesn't describe. Another valley at the zone-boundary point k = (0.5, 0.5, −0.5), 0.09 eV further from the gap, is left out. None of these numbers for the electrons counts as a value, since the crystal would distort.", "Holes, at Γ: the conductivity mass is 4.8, and α uses ⟨√m⟩² = 6.2. Summed over the polar modes, α is 8.04, and with a mean phonon of 77 meV the length √(ħ/2mω) is 2.8 Å. The polaron is bound by 755 meV, and its mass is 1600. With the band's anisotropy, the coupling is taken to add to the polaron's mass as α = 12.49 would in a round band. By direction and band, the masses run from about 2.5 to 89 or more, so one mass stands for them only roughly. The polaron's binding and mass are unsure, since so strongly coupled a carrier may well trap itself and hop, which a large polaron's model doesn't describe. None of these numbers for the holes counts as a value, since the crystal would distort."]}, "run_times": {"this_property": ["r²SCAN DFPT Γ-point phonons, permittivity and Born charges with their ground state (34 atoms, 24 k-points, further k-points of its own for the field's response): 3.7 min on 16 vCPUs (Intel Xeon).", "r²SCAN single point with band energies, 7 runs (34 atoms, 24 k-points): from 7 s (bands at 7 k-points) to 85 s (bands at 105 k-points) on 16 vCPUs, summing to 4.1 min.", "Together these used 2.1 vCPU-hours."]}}